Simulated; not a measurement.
{"material": "Hf0.5Zr0.5O2, as a (101) film at 0% biaxial strain", "wanted": "its permittivity, stiffness and piezoelectric constants", "series": ["Hf0.5Zr0.5O2, in a cell of 32 formula units, as a film at 0% strain: the film's plane changes", "Fluorite oxides, in a cell of 32 formula units, as a (101) film at 0% strain: the host changes", "Hf0.5Zr0.5O2, in a cell of 32 formula units, as a (101) film: the strain changes"], "method": "Plane-wave PAW DFT in our DFT code, at 0 K, in a neutral periodic cell of 32 formula units, Hf16Zr16O64, with a smooth cutoff centred at 570 eV (510 in HSE06). Structures were searched with the learned potential PET-MAD, and relaxed on the forces of r²SCAN+rVV10. The cations are in one fixed quasi-random arrangement. The film is a bulk cell with no surfaces, whose plane is held at this strain from the same composition's stress-free polar phase (positive is tensile). It can stretch and shear out of that plane. The other phases are clamped to that plane, each in the lowest of the orientations that fit it best. One that wasn't found may last in an orientation that fits less well. Values in r²SCAN, PBEsol and LDA are each relaxed again in that functional, on its own lattice. Gaps are between the last filled and the first empty level on four k-points that include Γ, after a search for lower electronic states, and HSE06's are on the r²SCAN+rVV10 structures. Optical permittivities and Born charges are by perturbation theory, on k-points that our DFT code refines. The ions' harmonic response, the stiffness and the Berry phases are by finite differences on the k-point (¼, ¼, ¼).", "definitions": "Permittivities are relative and at fixed strain, stiffnesses are at fixed field, and piezoelectric constants are the proper ones. All are those of one domain, with no part from moving walls, hopping defects or a change of phase. Axes 1, 2 and 3 are x, y and z, which lie along or near each cell's a, b and c. In the polar phase a is the long axis, and c points along the polarisation as counted from the fluorite structure. The tetragonal phase has a cell like the fluorite's, and its fourfold axis is that of its largest shift, which is usually a. d33f is along the normal of the film, with the plane across it clamped. A mean is a third of the trace. Stiffnesses are the slopes of the stress in the strained state, and C13 is that of σ3. The effective polar frequency is that at which one vibration with all the Born charges' strength would give the ions' part of the permittivity. The shifts are means along axis 3, for a field or a strain along it, and linearity is tested only there. Coordinations are Hoppe's effective ones.", "known_errors": ["Mean errors of r²SCAN+rVV10 against measurements at room temperature, with marks that were set beforehand: monoclinic and polar fluorites' static permittivity, 17% on 4 values (mark 25%); bulk yttria-stabilised zirconia's static permittivity, 21% on 4 values (mark 20%) and 44% on 1 change with doping, which misses; doped tetragonal and cubic films' static permittivity, 41% on 6 values (mark 25%), which misses; yttria-stabilised zirconia's optical permittivity, 9% on 1 value (mark 10%).", "For HfO2 and its alloys alone, the sizes were off by these amounts: static permittivity −31 to +145% (8 values).", "For ZrO2 and its alloys alone, the sizes were off by these amounts: static permittivity −11 to +27% (6 values); optical permittivity +9% (1 value).", "Laboratories differ by up to about half on these permittivities. Stiffnesses, piezoelectric constants, strained films and uncompensated vacancies weren't checked against measurements.", "Against denser k-meshes, in one or two doped cells, the semilocal permittivities, stiffnesses and e33 moved by 0.2% at most, and the shears' e by under 2%, but the one k-point splits tetragonal HfO2's two equal principal values by up to 6%.", "In 16 polar cells VASP, along our DFT code's patterns of shifts, differed on average by 2.9% in the ions' part of ε33, 3.7% in e33 and 0.6% in C33.", "In 3 doped hafnias, the standard deviation between two or three quasi-random arrangements was 0 to 2% in the monoclinic phase's mean static permittivity, 1 to 5% in the polar one's, 18 to 39% in the tetragonal one's and 7 to 43% in e33.", "In 5 doped zirconias, the standard deviation between two or three quasi-random arrangements was 0 to 1% in the monoclinic phase's mean static permittivity, 1 to 10% in the polar one's, 2 to 7% in the tetragonal one's and 3 to 32% in e33."], "phases": {"polar orthorhombic (Pca2₁)": {"mean_static_permittivity": {"r²SCAN+rVV10": 22.9, "r²SCAN": 23.6, "PBEsol": 24.2, "LDA": 22.7}, "static_permittivity_normal_to_the_film": {"r²SCAN+rVV10": 22.0, "r²SCAN": 22.6, "PBEsol": 23.0, "LDA": 21.7}, "static_permittivity_11_22_33": {"r²SCAN+rVV10": [20.0, 24.8, 23.8], "r²SCAN": [20.5, 25.8, 24.5], "PBEsol": [21.2, 26.8, 24.6], "LDA": [20.1, 25.1, 23.0]}, "mean_optical_permittivity": {"r²SCAN+rVV10": 4.9, "r²SCAN": 4.88, "PBEsol": 5.33, "LDA": 5.33}, "e33_C_per_m2": {"r²SCAN+rVV10": -1.52, "r²SCAN": -1.38, "PBEsol": -1.44, "LDA": -1.62}, "e31_C_per_m2": {"r²SCAN+rVV10": -1.6, "r²SCAN": -1.86, "PBEsol": -1.53, "LDA": -1.23}, "e32_C_per_m2": {"r²SCAN+rVV10": -1.65, "r²SCAN": -1.66, "PBEsol": -1.58, "LDA": -1.52}, "e15_C_per_m2": {"r²SCAN+rVV10": -0.24, "r²SCAN": -0.29, "PBEsol": -0.24, "LDA": -0.17}, "e24_C_per_m2": {"r²SCAN+rVV10": 0.68, "r²SCAN": 0.68, "PBEsol": 0.73, "LDA": 0.74}, "d33f_pm_per_V": {"r²SCAN+rVV10": -3.71, "r²SCAN": -4.11, "PBEsol": -3.72, "LDA": -3.18}, "C11_C22_C33_GPa": {"r²SCAN+rVV10": [397, 405, 391], "r²SCAN": [375, 404, 395], "PBEsol": [382, 389, 377], "LDA": [419, 407, 388]}, "C23_C13_C12_GPa": {"r²SCAN+rVV10": [131, 116, 154], "r²SCAN": [130, 108, 143], "PBEsol": [129, 117, 151], "LDA": [137, 133, 171]}, "C44_C55_C66_GPa": {"r²SCAN+rVV10": [94, 95, 135], "r²SCAN": [92, 89, 130], "PBEsol": [87, 89, 128], "LDA": [92, 98, 138]}, "gap_eV": {"r²SCAN+rVV10": 4.58, "r²SCAN": 4.58, "PBEsol": 4.03, "LDA": 4.05, "HSE06": 5.72}, "lattice_constants_A": {"r²SCAN+rVV10": [5.25, 5.04, 5.063], "r²SCAN": [5.265, 5.051, 5.078], "PBEsol": [5.242, 5.034, 5.055], "LDA": [5.197, 4.997, 5.013]}, "what_explains_them_in_r²SCAN+rVV10": {"volume_per_cation_site_A3": 33.49, "density_g_per_cm3": 8.274, "by_element": {"Hf": {"coordination": 6.8, "bond_A": 2.133, "bader_charge_e": 2.73, "mean_born_charge_e": 5.25, "shift_against_O_pm_per_MV_per_cm": 0.73, "shift_against_O_pm_per_percent_of_strain": -1.08}, "Zr": {"coordination": 6.8, "bond_A": 2.145, "bader_charge_e": 2.69, "mean_born_charge_e": 5.33, "shift_against_O_pm_per_MV_per_cm": 0.78, "shift_against_O_pm_per_percent_of_strain": -1.14}, "O": {"coordination": 3.4, "bond_A": 2.138, "bader_charge_e": -1.36, "mean_born_charge_e": -2.65}}, "mean_stress_in_the_plane_GPa": 0.0, "anions'_mean_polar_shift_A": 0.288, "effective_polar_frequency_per_cm": 310, "ions'_part_of_the_permittivity_33": {"linear": 18.9, "between fields of ±1 MV/cm": 18.9}, "with_the_ions_clamped": {"e33_C_per_m2": 0.64, "C33_GPa": 439}, "ions'_part_of_e33_C_per_m2": {"linear": -2.16, "between strains of ±0.5%": -2.17}}}, "tetragonal (P4₂/nmc)": {"orientation": "It has its fourfold axis at about 45° to the film's normal.", "mean_static_permittivity": {"r²SCAN+rVV10": 57.6, "r²SCAN": 71.8, "PBEsol": 60.8, "LDA": 45.7}, "static_permittivity_normal_to_the_film": {"r²SCAN+rVV10": 48.4, "r²SCAN": 59.8, "PBEsol": 51.0, "LDA": 38.7}, "static_permittivity's_principal_values": {"r²SCAN+rVV10": [17.5, 75.2, 80.1], "r²SCAN": [17.4, 95.2, 102.9], "PBEsol": [18.8, 79.0, 84.7], "LDA": [19.1, 57.3, 60.7]}, "mean_optical_permittivity": {"r²SCAN+rVV10": 4.93, "r²SCAN": 4.91, "PBEsol": 5.38, "LDA": 5.4}, "gap_eV": {"r²SCAN+rVV10": 4.84, "r²SCAN": 4.85, "PBEsol": 4.24, "LDA": 4.16, "HSE06": 5.96}, "lattice_constants_A": {"r²SCAN+rVV10": [5.199, 5.04, 5.072], "r²SCAN": [5.221, 5.051, 5.083], "PBEsol": [5.182, 5.034, 5.065], "LDA": [5.119, 4.997, 5.027]}, "share_of_Hf_and_Zr_with_eight_bonds_of_those_that_vacancies_allow": {"r²SCAN+rVV10": 1.0, "r²SCAN": 1.0, "PBEsol": 1.0, "LDA": 1.0}, "what_explains_them_in_r²SCAN+rVV10": {"angles_deg": [90.0, 90.5, 90.0], "volume_per_cation_site_A3": 33.22, "density_g_per_cm3": 8.34, "by_element": {"Hf": {"coordination": 6.6, "bond_A": 2.139, "bader_charge_e": 2.74, "mean_born_charge_e": 5.32, "shift_against_O_pm_per_MV_per_cm": 3.09}, "Zr": {"coordination": 6.7, "bond_A": 2.152, "bader_charge_e": 2.7, "mean_born_charge_e": 5.4, "shift_against_O_pm_per_MV_per_cm": 2.83}, "O": {"coordination": 3.3, "bond_A": 2.145, "bader_charge_e": -1.36, "mean_born_charge_e": -2.68}}, "mean_stress_in_the_plane_GPa": -0.7, "anions'_mean_tetragonal_shift_along_a_b_c_A": [0.27, 0.0, 0.0], "effective_polar_frequency_per_cm": 182, "ions'_part_of_the_permittivity_33": {"linear": 75.0, "between fields of ±1 MV/cm": 74.1}}}, "monoclinic (P2₁/c)": {"not_found": "It relaxed to a structure nearer to the polar phase. It ended 0.03 Å rms from the pure polar phase, with 0 atoms over 0.7 Å from its sites, and 1% of the way to the monoclinic phase."}}, "r²SCAN+rVV10_structure_of_the_polar_phase": {"cell_A": [[10.5, 0.005, -0.001], [0.0, 10.08, 0.0], [-0.001, 0.005, 10.125]], "fractional_positions": {"Hf": "0.9841 0.9911 0.9999; 0.9841 0.9906 0.5002; 0.0166 0.7594 0.2506; 0.9839 0.4910 0.4994; 0.0159 0.2589 0.7496; 0.7338 0.7582 0.5000; 0.7340 0.2589 0.5002; 0.5161 0.7583 0.7496; 0.5158 0.7584 0.2498; 0.4836 0.4912 0.9997; 0.4838 0.4915 0.4999; 0.5160 0.2595 0.7499; 0.2662 0.9904 0.2498; 0.2341 0.7594 0.0004; 0.2341 0.7588 0.4997; 0.2339 0.2583 0.9994", "Zr": "0.0157 0.7585 0.7497; 0.9854 0.4915 0.0005; 0.0161 0.2575 0.2499; 0.7658 0.9922 0.7498; 0.7661 0.9909 0.2510; 0.7341 0.7584 0.0004; 0.7654 0.4914 0.7497; 0.7656 0.4919 0.2507; 0.7348 0.2590 0.0002; 0.4841 0.9914 0.0001; 0.4846 0.9908 0.5006; 0.5151 0.2588 0.2503; 0.2655 0.9915 0.7504; 0.2660 0.4919 0.7499; 0.2657 0.4924 0.2498; 0.2339 0.2580 0.5002", "O": "0.8670 0.8565 0.8751; 0.8832 0.8551 0.6237; 0.8676 0.8537 0.3753; 0.8850 0.8551 0.1251; 0.9346 0.5893 0.8183; 0.8172 0.5894 0.5670; 0.9356 0.5894 0.3183; 0.8162 0.5890 0.0679; 0.8674 0.3549 0.8736; 0.8836 0.3543 0.6239; 0.8664 0.3552 0.3755; 0.8837 0.3554 0.1246; 0.9348 0.0901 0.8193; 0.8164 0.0892 0.5668; 0.9354 0.0879 0.3196; 0.8168 0.0886 0.0686; 0.6158 0.8940 0.8741; 0.6336 0.8927 0.6248; 0.6167 0.8930 0.3750; 0.6329 0.8937 0.1254; 0.6841 0.6613 0.8179; 0.5672 0.6591 0.5694; 0.6844 0.6616 0.3191; 0.5656 0.6595 0.0700; 0.6157 0.3949 0.8748; 0.6330 0.3938 0.6244; 0.6166 0.3946 0.3760; 0.6327 0.3953 0.1245; 0.6836 0.1616 0.8176; 0.5664 0.1606 0.5694; 0.6849 0.1608 0.3199; 0.5667 0.1602 0.0688; 0.3667 0.8539 0.8746; 0.3833 0.8532 0.6245; 0.3664 0.8542 0.3741; 0.3825 0.8543 0.1251; 0.4353 0.5893 0.8187; 0.3169 0.5894 0.5672; 0.4355 0.5895 0.3190; 0.3165 0.5898 0.0671; 0.3671 0.3545 0.8746; 0.3844 0.3553 0.6245; 0.3668 0.3561 0.3747; 0.3834 0.3553 0.1233; 0.4344 0.0898 0.8176; 0.3160 0.0883 0.5678; 0.4342 0.0879 0.3174; 0.3154 0.0894 0.0689; 0.1167 0.8947 0.8759; 0.1333 0.8941 0.6240; 0.1171 0.8952 0.3750; 0.1335 0.8951 0.1252; 0.1846 0.6608 0.8204; 0.0677 0.6593 0.5678; 0.1848 0.6622 0.3186; 0.0670 0.6611 0.0703; 0.1167 0.3934 0.8744; 0.1321 0.3944 0.6244; 0.1161 0.3949 0.3746; 0.1346 0.3933 0.1240; 0.1844 0.1616 0.8182; 0.0657 0.1591 0.5699; 0.1849 0.1598 0.3180; 0.0665 0.1601 0.0670"}}, "run_times": ["one phase's search with PET-MAD, and its r²SCAN+rVV10 relaxations in our DFT code, 3 runs (96 atoms): 60 to 85 s each on 4 vCPUs (AMD EPYC).", "one phase's r²SCAN+rVV10 relaxations in our DFT code as a clamped film, with starts and steps from PET-MAD, 3 runs (96 atoms): 52 to 302 s each on 8 vCPUs (Intel Xeon).", "r²SCAN+rVV10 relaxations and responses to fields and strains, for 2 phases, in our DFT code (96 atoms): 7,731 s on 16 vCPUs (Intel Xeon).", "the phases relaxed again in r²SCAN, in our DFT code, with steps from PET-MAD (96 atoms): 116 s on 8 vCPUs (Intel Xeon).", "r²SCAN relaxations and responses to fields and strains, for 2 phases, in our DFT code (96 atoms): 1,782 s on 16 vCPUs (AMD EPYC).", "the phases relaxed again in PBEsol, in our DFT code, with steps from PET-MAD (96 atoms): 83 s on 8 vCPUs (Intel Xeon).", "PBEsol relaxations and responses to fields and strains, for 2 phases, in our DFT code (96 atoms): 879 s on 16 vCPUs (AMD EPYC).", "the phases relaxed again in LDA, in our DFT code, with steps from PET-MAD (96 atoms): 185 s on 8 vCPUs (Intel Xeon).", "LDA relaxations and responses to fields and strains, for 2 phases, in our DFT code (96 atoms): 737 s on 16 vCPUs (AMD EPYC).", "HSE06 single points in our DFT code, with a search for lower electronic states (96 atoms): 831 s on 16 vCPUs (Intel Xeon)."]}